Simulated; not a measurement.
{"formula": "Ag2SiS3", "space_group": "C2/c", "property": "Bader charges", "method": {"name": "r²SCAN, with Bader's analysis of the density", "program": "our DFT code", "known_error": "In our tests on over 100 crystals, our DFT code's and VASP's mean charges of an element differed by 0.01 e in the median, and by about 0.3 e at most, in perchlorates, where our DFT code's match a calculation with all the electrons."}, "notes": ["Sites are numbered by element in the order of the structure's list, and are given only where an element's atoms differ by 0.05 e or more.", "A Bader charge is not an oxidation state: in a salt it's usually smaller, and in an alloy it also counts how the atoms share the space.", "Our own script averages the atoms' charges, and gives any maximum of the density on a bond between two like atoms of a non-metal or metalloid to those atoms.", "The remaining notes are on the crystal's structure and ground state.", "r²SCAN puts Cu's and Ag's filled d levels too high, so such a compound's gap is typically 0.6 to 1.1 eV too narrow, and can close."], "caution": "The crystal's structure or ground state is in some doubt; see the notes after the results.", "values": {"mean_charges_e": {"Ag": 0.45, "Si": 2.58, "S": -1.16}, "charges_of_unlike_sites_e": {"S1": -1.06, "S2": -1.2}, "mean_basin_volumes_Å3": {"Ag": 22.7, "Si": 5.9, "S": 25.7}}, "structure": {"cell": {"a": 11.406, "b": 7.126, "c": 6.339, "beta": 95.14}, "sites": [["Ag", "8f", 0.1649, 0.0137, 0.0044], ["Si", "4e", 0, 0.4207, 0.25], ["S", "4e", 0, 0.118, 0.25], ["S", "8f", 0.1236, 0.431, 0.9654]], "relaxed_in": "r²SCAN", "starting_structure": "a calculated one from the Alexandria database"}, "ground_state": {"method": "r²SCAN", "program": "our DFT code", "energy_above_hull_meV_per_atom": 108, "magnetic_order": "none"}, "notes_on_the_results": {"notes": ["The remaining notes are on the crystal's structure and ground state.", "Another structure of this formula, one from the Materials Project in space group P2_1/c, lies 105 meV per atom below the crystal."]}, "run_times": {"this_property": ["Our DFT code, r²SCAN single point with Bader charges (12 atoms, 160 k-points): 29 s on 4 vCPUs (AMD EPYC)."]}}